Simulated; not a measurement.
{"formula": "Sr3Th3NpN8", "space_group": "R-3m", "property": "altermagnetism and spin splitting", "method": {"name": "r²SCAN", "program": "dft", "known_error": "Its classing of a given order agreed with a second analysis for all 137 antiferromagnets in our tests, so it is as sure as the calculated order and structure."}, "notes": ["These values belong to the calculated collinear order, which may well not be the real one, and another order would have others.", "The values leave out spin–orbit coupling.", "The remaining notes are on the crystal's structure and ground state.", "A partly filled 5f shell has several states in r²SCAN, and a calculation can end in one that is up to 0.1 eV per atom above the lowest, with another gap and another ranking of the magnetic orders.", "The moments on neptunium are the spins alone, without the orbital moment, which opposes the spin and is usually as large or larger. The real moments on neptunium, and their order, may be quite different, or they may vanish.", "r²SCAN puts the filled 5f levels of neptunium too high and the empty ones too low, so the real gap may be much wider than r²SCAN's.", "With spin–orbit coupling a gap in r²SCAN is usually too narrow, so it needn't be nearer the real one than the gap without.", "r²SCAN can choose the wrong magnetic order, or give one to a crystal that really has none."], "values": {"is_altermagnet": false, "largest_spin_moment_within_a_sphere_μB": 1.15}, "structure": {"cell": {"a": 7.303, "c": 18.104}, "sites": [["Sr", "9d", 0.5, 0, 0.5], ["Th", "9e", 0.5, 0, 0], ["Np", "3a", 0, 0, 0], ["N", "6c", 0, 0, 0.2626], ["N", "18h", 0.1492, 0.8508, 0.0619]], "relaxed_in": "r²SCAN", "starting_structure": "a calculated one from the Alexandria database"}, "ground_state": {"method": "r²SCAN", "program": "dft", "energy_above_hull_meV_per_atom": 27, "magnetic_order": "antiferromagnetic"}, "notes_on_the_results": {"notes": ["In the calculated order, spins are opposed in 2/3 of the Np–Np pairs at 7.30 Å and in 2/3 at 7.36 Å. The real crystal's pattern can be another.", "It isn't an altermagnet, since a translation takes one spin's atoms to the other's, which makes the two spins' bands the same at every k-point. None of the orders that were searched is one."]}}